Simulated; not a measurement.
{"material": "amorphous Zr₀.₆Ca₀.₄O₁.₆ on InGaP₂", "family": "amorphous insulators on silicon, germanium and other cubic channels", "design": {"channel": "InGaP2", "host": "Zr", "guest": "Ca", "share": 0.4, "nitrogen": 0}, "what": "one cell of amorphous Zr₀.₆Ca₀.₄O₁.₆", "formula": "Ca16Zr24O64", "method": "Quenched from the melt with the learned potential PET-MAD, which also gave the vibrations, and relaxed with its cell in r²SCAN (our DFT code). The gap with vibrations is from one snapshot, so its difference from the gap at rest is noisy. A gap is at Γ. It passes over one filled level for every 20 anions, and up to as many empty ones that are spread over fewer than ten atoms. The optical permittivity is from r²SCAN in VASP.", "check_against_measurements": {"summary": "This method failed its check, against internal photoemission from one group on 12 channels and photoemission from seven groups on silicon. Between channels, a change in the insulator's conduction edge over the channel's valence edge was 0.68 eV off (root mean square), where 0.5 was allowed and predicting no change gives 0.70. A change of insulator was 0.69 eV off for electrons, against 0.64, and 0.87 for holes, against 0.92. Without silica, both were about twice as far off as predicting no change. Against internal photoemission, the conduction edges of insulators other than silica lay 0.5 eV too low on silicon, on average, and 0.5 eV too high on germanium. Barriers for holes were 0.7 eV too high on average, and Al₂O₃'s and HfO₂'s on silicon 0.9 to 2.3 eV too high. Nine of the alloy channels weren't compared, SiGe among them. The channel's gap, which the barrier for electrons subtracts, is unchecked, as are the density, the permittivity and the bonds.", "properties": {}}, "caveats": ["By our own rule, a cell is partly crystallised if its cations' strongest Bragg peak is over half a perfect crystal's. Glassy ones have 0.15 to 0.4 of it, and some lie between.", "The hybrid's gaps of these glasses can miss those of real films by about 2 eV either way. Silica's is 9.9 eV against a measured 8.9 (Afanas'ev and Stesmans, 2000)."], "quench_ps": 14.1, "partly_crystallised": false, "density_g_cm3": 4.434, "optical_permittivity_zz": 3.885, "gap_ev": {"r2scan": 3.928, "hse06": 4.961, "dielectric_dependent_pbe0": 5.78, "dielectric_dependent_pbe0_with_vibrations": 5.536}, "cations": {"Ca": {"anions_around": 6.25, "median_bond_angstrom": 2.384}, "Zr": {"anions_around": 6.208, "median_bond_angstrom": 2.113}}, "largest_force_left_ev_angstrom": 0.035, "structure_from_learned_potential": {"lattice_angstrom": [[11.389, 0.0, 0.0], [0.0, 11.389, 0.0], [0.0, 0.0, 11.389]], "sites_fractional": [["O", 0.6114, 0.8768, 0.5233], ["Ca", 0.8065, 0.6526, 0.326], ["Zr", 0.1404, 0.0169, 0.0237], ["Ca", 0.7307, 0.4119, 0.1083], ["O", 0.7737, 0.8637, 0.1952], ["O", 0.2905, 0.44, 0.51], ["O", 0.4348, 0.056, 0.0364], ["Ca", 0.6642, 0.1713, 0.4578], ["Ca", 0.9415, 0.3479, 0.4103], ["Zr", 0.4199, 0.5269, 0.1544], ["O", 0.618, 0.3601, 0.7809], ["O", 0.4536, 0.5319, 0.7176], ["Ca", 0.7209, 0.434, 0.6103], ["Zr", 0.213, 0.2736, 0.911], ["O", 0.0337, 0.7977, 0.6424], ["O", 0.4726, 0.9091, 0.3447], ["O", 0.251, 0.7468, 0.9282], ["O", 0.2418, 0.7321, 0.6993], ["Zr", 0.4413, 0.9451, 0.5535], ["O", 0.9811, 0.7108, 0.234], ["Zr", 0.9182, 0.0232, 0.8302], ["Ca", 0.418, 0.723, 0.795], ["O", 0.4507, 0.5718, 0.9683], ["O", 0.8072, 0.9784, 0.9577], ["O", 0.795, 0.9936, 0.451], ["Zr", 0.9522, 0.2548, 0.6638], ["O", 0.0672, 0.2807, 0.8102], ["Zr", 0.4594, 0.4249, 0.8641], ["O", 0.0925, 0.4346, 0.3236], ["Ca", 0.0128, 0.5273, 0.156], ["O", 0.607, 0.7709, 0.7527], ["O", 0.0521, 0.9208, 0.4462], ["Zr", 0.4592, 0.7307, 0.3579], ["O", 0.2351, 0.0761, 0.8751], ["O", 0.5691, 0.3196, 0.0009], ["O", 0.0052, 0.131, 0.9949], ["O", 0.482, 0.1049, 0.5039], ["Ca", 0.1202, 0.2684, 0.213], ["O", 0.2344, 0.1822, 0.0739], ["O", 0.0046, 0.9277, 0.1161], ["O", 0.7754, 0.2254, 0.0266], ["Zr", 0.4576, 0.5064, 0.5429], ["Zr", 0.674, 0.8865, 0.8713], ["O", 0.8141, 0.6047, 0.1216], ["Zr", 0.1127, 0.7594, 0.8161], ["O", 0.9232, 0.346, 0.1511], ["Ca", 0.1096, 0.8494, 0.268], ["O", 0.0275, 0.6033, 0.7703], ["O", 0.3491, 0.3868, 0.0417], ["Ca", 0.8373, 0.0692, 0.1477], ["O", 0.4204, 0.9386, 0.7315], ["O", 0.5444, 0.3636, 0.5163], ["Zr", 0.4142, 0.0594, 0.8591], ["O", 0.7781, 0.7439, 0.9403], ["O", 0.8404, 0.7538, 0.5125], ["O", 0.1141, 0.6091, 0.5168], ["O", 0.979, 0.0655, 0.6489], ["O", 0.8152, 0.9136, 0.7283], ["O", 0.6634, 0.0786, 0.2727], ["Ca", 0.1611, 0.4489, 0.6635], ["O", 0.4352, 0.7052, 0.1789], ["O", 0.1025, 0.3833, 0.0136], ["O", 0.0903, 0.2516, 0.5495], ["O", 0.4056, 0.5503, 0.3547], ["O", 0.2337, 0.5556, 0.184], ["Zr", 0.4317, 0.2334, 0.0815], ["Zr", 0.8723, 0.6032, 0.8747], ["Zr", 0.9407, 0.2992, 0.9765], ["Zr", 0.6762, 0.2272, 0.8796], ["O", 0.6287, 0.738, 0.3163], ["O", 0.8127, 0.2642, 0.5512], ["Ca", 0.3717, 0.8363, 0.0588], ["Zr", 0.6707, 0.9216, 0.3397], ["O", 0.9596, 0.4309, 0.6388], ["Ca", 0.6305, 0.6982, 0.1029], ["O", 0.2369, 0.1575, 0.3556], ["Ca", 0.3704, 0.0488, 0.2628], ["O", 0.0105, 0.6755, 0.9768], ["O", 0.6071, 0.6038, 0.5227], ["O", 0.5426, 0.8383, 0.9692], ["Ca", 0.3819, 0.2639, 0.4396], ["Zr", 0.6819, 0.7357, 0.6038], ["O", 0.8479, 0.198, 0.8114], ["Zr", 0.9479, 0.6106, 0.5876], ["O", 0.7988, 0.6153, 0.7061], ["O", 0.4417, 0.2433, 0.2483], ["O", 0.2381, 0.7334, 0.3682], ["O", 0.2388, 0.9453, 0.1516], ["O", 0.6035, 0.0695, 0.8428], ["O", 0.8393, 0.4401, 0.9202], ["Zr", 0.9097, 0.9201, 0.5601], ["O", 0.5844, 0.51, 0.1837], ["O", 0.4008, 0.2369, 0.864], ["O", 0.3963, 0.7542, 0.5299], ["Zr", 0.1091, 0.1017, 0.4542], ["Zr", 0.8999, 0.7825, 0.0938], ["Ca", 0.2167, 0.5509, 0.9795], ["O", 0.9992, 0.157, 0.3337], ["O", 0.0556, 0.9205, 0.8774], ["O", 0.857, 0.523, 0.4599], ["Zr", 0.2156, 0.5485, 0.3707], ["O", 0.2736, 0.4247, 0.8279], ["O", 0.2627, 0.9608, 0.5213], ["Zr", 0.1973, 0.7928, 0.538]]}, "structure_after_r2scan": {"lattice_angstrom": [[11.445, 0.18, -0.118], [0.18, 11.365, 0.195], [-0.118, 0.195, 11.104]], "sites_fractional": [["O", 0.586, 0.8667, 0.469], ["Ca", 0.7733, 0.6197, 0.3096], ["Zr", 0.1209, 0.0167, 0.0243], ["Ca", 0.7312, 0.4109, 0.0784], ["O", 0.7353, 0.9009, 0.1394], ["O", 0.2825, 0.4523, 0.5457], ["O", 0.4381, 0.0429, 0.0487], ["Ca", 0.5962, 0.2034, 0.4203], ["Ca", 0.9182, 0.35, 0.3842], ["Zr", 0.4598, 0.4701, 0.2297], ["O", 0.6459, 0.3186, 0.7859], ["O", 0.472, 0.5365, 0.7376], ["Ca", 0.7187, 0.4159, 0.622], ["Zr", 0.2345, 0.2874, 0.9373], ["O", 0.0328, 0.8425, 0.6648], ["O", 0.4451, 0.8864, 0.2781], ["O", 0.2485, 0.741, 0.9429], ["O", 0.2242, 0.7038, 0.7039], ["Zr", 0.435, 0.9343, 0.5702], ["O", 0.9398, 0.7197, 0.2295], ["Zr", 0.9171, 0.9874, 0.7642], ["Ca", 0.4038, 0.7318, 0.7905], ["O", 0.6136, 0.5234, 0.942], ["O", 0.792, 0.9938, 0.8915], ["O", 0.7806, 0.9969, 0.3737], ["Zr", 0.9795, 0.2551, 0.6634], ["O", 0.0804, 0.296, 0.834], ["Zr", 0.5087, 0.4088, 0.8772], ["O", 0.0684, 0.4615, 0.3379], ["Ca", 0.0001, 0.5407, 0.148], ["O", 0.5708, 0.8182, 0.7025], ["O", 0.0495, 0.9096, 0.4282], ["Zr", 0.4676, 0.7264, 0.3582], ["O", 0.2293, 0.0963, 0.9027], ["O", 0.6038, 0.2624, 0.0071], ["O", 0.0576, 0.1674, 0.0771], ["O", 0.4609, 0.0952, 0.5044], ["Ca", 0.1477, 0.2983, 0.2253], ["O", 0.2956, 0.224, 0.107], ["O", 0.9816, 0.9346, 0.114], ["O", 0.8206, 0.208, 0.0266], ["Zr", 0.4554, 0.5091, 0.5634], ["Zr", 0.6486, 0.89, 0.8485], ["O", 0.8102, 0.6096, 0.079], ["Zr", 0.1024, 0.7578, 0.8287], ["O", 0.9168, 0.3664, 0.1617], ["Ca", 0.0958, 0.8295, 0.2558], ["O", 0.0042, 0.6154, 0.7674], ["O", 0.4377, 0.4093, 0.0592], ["Ca", 0.8837, 0.0928, 0.1908], ["O", 0.3782, 0.9468, 0.7392], ["O", 0.5322, 0.3588, 0.5401], ["Zr", 0.405, 0.0632, 0.8736], ["O", 0.7638, 0.7638, 0.9152], ["O", 0.8363, 0.7514, 0.4888], ["O", 0.0924, 0.6353, 0.5159], ["O", 0.9634, 0.0633, 0.5975], ["O", 0.7904, 0.9044, 0.6637], ["O", 0.5684, 0.095, 0.2447], ["Ca", 0.1684, 0.493, 0.7112], ["O", 0.4308, 0.6569, 0.1708], ["O", 0.1186, 0.4047, 0.036], ["O", 0.1376, 0.2117, 0.5905], ["O", 0.4075, 0.5556, 0.3868], ["O", 0.2645, 0.482, 0.2277], ["Zr", 0.4755, 0.2135, 0.115], ["Zr", 0.8542, 0.6082, 0.879], ["Zr", 0.9657, 0.3072, 0.9867], ["Zr", 0.7151, 0.1779, 0.8829], ["O", 0.6258, 0.7443, 0.2775], ["O", 0.835, 0.2731, 0.5565], ["Ca", 0.3758, 0.8379, 0.085], ["Zr", 0.6346, 0.9289, 0.2836], ["O", 0.9968, 0.429, 0.6269], ["Ca", 0.6119, 0.6716, 0.0706], ["O", 0.2342, 0.1777, 0.3738], ["Ca", 0.3454, 0.0536, 0.2772], ["O", 0.9932, 0.698, 0.9722], ["O", 0.5889, 0.6225, 0.508], ["O", 0.5197, 0.823, 0.9444], ["Ca", 0.3301, 0.25, 0.5291], ["Zr", 0.682, 0.7454, 0.5863], ["O", 0.8865, 0.1706, 0.7975], ["Zr", 0.9343, 0.5948, 0.5809], ["O", 0.7802, 0.617, 0.6969], ["O", 0.4699, 0.296, 0.2814], ["O", 0.231, 0.7222, 0.3632], ["O", 0.2214, 0.9463, 0.1538], ["O", 0.5835, 0.0626, 0.8326], ["O", 0.861, 0.4358, 0.9078], ["Zr", 0.8883, 0.9227, 0.5004], ["O", 0.6311, 0.4955, 0.229], ["O", 0.4042, 0.2393, 0.8693], ["O", 0.3809, 0.7613, 0.5358], ["Zr", 0.1122, 0.0899, 0.4639], ["Zr", 0.8712, 0.7995, 0.0807], ["Ca", 0.2731, 0.5499, 0.0335], ["O", 0.9969, 0.1623, 0.3458], ["O", 0.048, 0.9282, 0.88], ["O", 0.8308, 0.5111, 0.4691], ["Zr", 0.2106, 0.5427, 0.3892], ["O", 0.296, 0.4416, 0.866], ["O", 0.2581, 0.9598, 0.5056], ["Zr", 0.1879, 0.7902, 0.5399]]}, "run_times": ["r²SCAN and HSE06 on the channel's crystal in our DFT code (8 atoms): 85 s on 16 vCPUs (Intel Xeon).", "melt, quench and vibrations of the glass with PET-MAD, 6 runs (104 atoms): 931 to 984 s each on 4 vCPUs (Intel Xeon).", "r²SCAN relaxation of the glass in our DFT code, 6 runs (104 atoms): 106 to 472 s each on 16 vCPUs (AMD EPYC, Intel Xeon).", "levels of the glass in our DFT code, once with HSE06 and twice with dielectric-dependent PBE0, 6 runs (104 atoms): 231 to 384 s each on 16 vCPUs (AMD EPYC).", "melt and quench of the insulator on the channel with PET-MAD, 10 runs (230 atoms): 669 to 1,223 s each on 16 vCPUs (AMD EPYC, Intel Xeon).", "r²SCAN relaxation of the stack in our DFT code, 10 runs (230 atoms): 146 to 464 s each on 16 vCPUs (AMD EPYC, Intel Xeon)."]}